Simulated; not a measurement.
{"property": "migration barrier of a dopant or an impurity", "host": "SiC", "host_structure": "3C", "guest": "V", "defect": "interstitial V", "charge": 2, "unpaired_electrons": 3, "choice_of_charge": "A rough first look in r²SCAN tried the charges +4, +3, +2, +1 and 0. This one was taken as the lowest of those over part of the gap. It needn't be the stable one at a given Fermi level.", "definition": "The highest point of the lowest path that was found on which the guest can travel without end in at least one direction, counted from the defect's lowest form (a form is a relaxed local minimum), at a fixed charge and spin. As for diffusion in equilibrium, the path needn't pass through that form, though a guest that starts there has to get out of it first. The guest may take a host atom's site while that atom stays beside it (within 3.3 Å for the lowest form, unless the path has a lower one, and about 4.7 Å on the way, or 0.3 Å more in the larger cell). It leaves out the energy to form the defect, and any trapping at others.", "method": "Plane-wave PAW DFT in our DFT code, on the host's r²SCAN lattice, with the supercell fixed and all atoms free. Forms were relaxed from many starts and joined by climbing-image elastic bands, in r²SCAN at 420 eV, in 128 sites with one mean-value k-point. The search then went on from its low forms and hops in 250 sites with one mean-value k-point. In all it took 175 relaxations and 115 bands in r²SCAN. r²SCAN's barrier is from single points on the deciding structures, at 520 eV with 2×2×2 k-points. HSE06's adds to each of those the change from r²SCAN to HSE06 in the 128-site cell, where both relaxed the forms and the bands. HSE06 had no search of its own. The number of unpaired electrons was held, and a path on which it changes could be lower. A charged cell has a uniform background, and no correction, which would nearly cancel in a barrier. There is no zero-point, thermal, spin–orbit or added dispersion term.", "known_errors": "Against measured barriers of interstitials, r²SCAN missed 13 in covalent semiconductors, mostly silicon, by 0.11 eV on average (at worst 0.75 too low); 5 of H, Li and He in TiO₂, SnO₂ and In₂O₃ by 0.42 eV on average (at worst 1.15 too low); and 10 loosely measured ones, most in nitrides, by 0.43 eV on average (at worst 1.15 too low). HSE06 did about as well. None was of a halogen or in HfO₂, ZrO₂ or Al₂O₃, and a measured barrier can include trapping or be along a harder direction. The search can miss a lower form or path. A second one, with other random starts and twice the effort, moved 3 of 97 barriers by over 0.1 eV. VASP, on the same structures, came within 0.02 eV of 18 r²SCAN barriers of closed-shell defects in hosts with a gap, on average, and 0.11 at worst.", "doubts": ["Some of these results are doubtful; see the notes after them."], "migration_barrier_eV": {"r2SCAN": 2.89, "HSE06": 2.88}, "r2SCAN_barrier_is_for_travel": "in all three dimensions", "directions": {"about": "These are r²SCAN's as relaxed, and those by extent count from form A. Directions and planes are in the conventional cell, and stand for their equivalents, which together may span more dimensions than one path does. All but the lowest had a lighter search, and so are upper bounds.", "r2SCAN_barriers_by_extent_of_travel_eV": {"in all three dimensions": 2.84}}, "path": {"about": "Structures and energies here are r²SCAN's as relaxed, before the final single points, and energies count from form A. A letter stands for all of a form's copies by symmetry, and a hop may be taken either way. Up to five of the lowest forms are listed, with those on the path. Other atoms than those named may lie well off their sites.", "forms": {"A": {"r2SCAN_energy_eV": 0.0, "is": "V between the sites. Nearest to the guest are 4 C at 1.84 to 2.01 Å."}, "B": {"r2SCAN_energy_eV": 0.09, "is": "V between the sites. Nearest to the guest are 4 Si at 2.15 Å and 6 C at 2.19 Å."}, "C": {"r2SCAN_energy_eV": 1.98, "is": "V on a site of Si, with a displaced Si atom 2.3 Å from it. Nearest to the guest are 2 C at 1.96 Å, 2 C at 2.18 Å and 1 Si at 2.29 Å."}, "D": {"r2SCAN_energy_eV": 3.64, "is": "V 0.5 Å from a site of Si, with a displaced Si atom 2.1 Å from it. Nearest to the guest are 1 C at 1.83 Å, 1 Si at 2.14 Å and 3 C at 2.21 to 2.22 Å."}}, "hops": [{"hop": 1, "between": ["A", "B"], "largest_moves": "V by 1.9 Å", "r2SCAN_energies_along_it_eV": [0.0, 0.95, 2.84, 1.65, 0.57, 0.09], "is_the_highest": true, "its_moments_or_occupations_change_on_the_way": true}], "a_sequence_of_hops_that_repeats": [1, 1], "at_the_highest_saddle": "Nearest to the guest are 3 C at 1.85 to 2.12 Å and 3 Si at 2.14 to 2.29 Å."}, "other_spins_with_energies_over_this_lowest_form": [{"unpaired_electrons": 1, "lowest_form_eV": {"r2SCAN": 0.31, "HSE06": 0.4}, "top_of_its_path_eV": {"r2SCAN": 2.49, "HSE06": 2.58}}], "r2SCAN_as_relaxed_by_sites_in_the_supercell_eV": {"128": 2.91, "250": 2.84, "128, for the larger cell's form and saddle": 3.0}, "structures": {"about": "The cells are the host's r²SCAN ones. The atoms are those within 4.5 Å of the guest, in Å from it, as r²SCAN relaxed them. The saddle needn't lie beside the lowest form.", "space_group": "F-43m (216)", "conventional_cell_ang": [[4.356, 0.0, 0.0], [0.0, 4.356, 0.0], [0.0, 0.0, 4.356]], "supercell_ang": [[0.0, 10.891, 10.891], [10.891, 0.0, 10.891], [10.891, 10.891, 0.0]], "lowest_form": ["V 0.00 0.00 0.00", "C -1.06 -1.07 -1.07", "C -1.07 1.20 1.20", "C 1.21 1.20 -1.08", "C 1.21 -1.08 1.20", "Si -2.33 0.13 0.13", "Si 0.13 -2.34 0.13", "Si 0.13 0.13 -2.34", "Si 0.06 2.39 0.06", "Si 0.06 0.06 2.39", "Si 2.39 0.06 0.06", "C -3.25 -1.05 1.18", "C -3.25 1.18 -1.05", "C -1.04 -3.26 1.18", "C -1.04 1.18 -3.26", "C 1.18 -3.26 -1.05", "C 1.18 -1.05 -3.26", "C -1.04 -1.05 3.35", "C -1.04 3.35 -1.05", "C 3.36 -1.05 -1.05", "C 1.17 1.16 3.35", "C 1.17 3.35 1.16", "Si -2.15 -2.16 -2.16", "C 3.36 1.16 1.16", "Si -2.12 -2.13 2.25", "Si -2.12 2.25 -2.13", "Si 2.26 -2.13 -2.13", "Si -2.14 2.28 2.28", "Si 2.29 -2.15 2.28", "Si 2.29 2.28 -2.15", "Si 2.25 2.24 2.24"], "highest_saddle": ["V 0.00 0.00 0.00", "C -0.08 1.75 0.61", "C -0.27 -0.74 -1.89", "C 1.96 -0.67 0.46", "Si -1.79 0.24 -1.14", "Si 1.06 0.48 1.86", "Si 0.92 -1.97 -0.72", "C -2.35 -0.66 0.38", "Si -1.25 -1.77 1.52", "C -0.18 -0.66 2.66", "Si 0.91 2.68 -0.64", "C -0.21 -2.91 0.42", "C 1.93 1.50 -1.73", "Si 0.87 0.43 -2.89", "Si 3.07 0.43 -0.66", "Si -1.31 2.68 1.58", "C -2.54 1.61 -1.91", "Si -1.35 -1.83 -2.94", "C 2.08 1.62 2.73", "Si -3.46 0.46 1.51", "C -2.38 1.52 2.61", "Si 3.07 -1.78 1.54", "C 2.01 -2.89 -1.80", "Si -1.30 0.45 3.72", "Si -3.50 -1.80 -0.70", "C -0.22 3.69 -1.75", "Si -1.30 2.64 -2.89", "C -2.40 -2.87 -1.78", "Si 0.90 -1.78 3.74", "C -0.23 1.52 -3.95", "Si -1.31 -3.97 -0.69", "C 2.01 3.74 0.44", "C 1.96 -2.86 2.61", "Si 0.90 -3.97 1.53", "Si 3.10 2.66 1.52", "C -2.40 3.70 0.42", "C 4.14 1.52 0.43", "Si -3.52 2.65 -0.67", "C 1.97 -0.66 -3.94"]}, "notes_on_the_results": {"doubts": ["If the spin changes on the way, to 1 unpaired electrons, the barrier in r²SCAN could be as low as 2.49 eV. The crossing between the spins wasn't calculated.", "If the spin changes on the way, to 1 unpaired electrons, the barrier in HSE06 could be as low as 2.58 eV. The crossing between the spins wasn't calculated."]}, "warnings_in_any_run_including_those_set_aside": {"cutoff_below_recommended": "The cutoff of 420 eV is below the recommended 500 eV.", "changed_orbitals": "An atom's p, d or f electrons moved to other orbitals or atoms between two SCF runs.", "neb_electronic_states": "The barrier may be based on energies from two different electronic states.", "neb_end_point": "The first end point has a residual force of 0.119 eV/Å, so the barrier from this end point is underestimated.", "lost_moment": "An atom or the cell lost its initial magnetic moment.", "changed_spin": "The magnetic moment of an atom or the cell changed by 0.3 Bohr magnetons between two SCF runs."}, "run_times": ["a first look at one charge, with several r²SCAN relaxations side by side, in our DFT code (129 atoms): 563 s on 16 vCPUs (AMD EPYC).", "a stretch of the search, which is many r²SCAN relaxations and elastic bands, in our DFT code, 9 runs (129 to 251 atoms): 2,124 to 6,963 s each on 16 vCPUs (AMD EPYC).", "r²SCAN single point, in our DFT code, 6 runs (129 atoms): 22 to 69 s each on 16 vCPUs (AMD EPYC).", "r²SCAN single point, at the higher cutoff and on the finer mesh, in our DFT code, 5 runs (251 atoms): 194 to 552 s each on 16 vCPUs (AMD EPYC).", "relaxations in r²SCAN and then in HSE06, in our DFT code, 3 runs (129 atoms): 174 to 710 s each on 16 vCPUs (AMD EPYC).", "elastic bands in r²SCAN and then in HSE06, with their ends' relaxations, in our DFT code, 2 runs (129 atoms): 1,523 to 3,596 s each on 16 vCPUs (AMD EPYC).", "HSE06 single point, in our DFT code, 2 runs (129 atoms): 160 to 183 s each on 16 vCPUs (AMD EPYC)."]}